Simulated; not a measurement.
{"film": "amorphous In–Ga–Zn oxide (In:Ga:Zn = 10:1:1)", "defect": "one added H", "series": "Added H atoms in amorphous In–Ga–Zn oxide (In:Ga:Zn = 10:1:1), from site to site", "method": "Plane-wave PAW DFT in our DFT code, at the one k-point (¼, ¼, ¼) and at the film's own fixed lattice. r²SCAN found the structures, with the middle of a smooth cutoff at 330 eV in the searches and then at 540 eV. HSE06, DD-PBE0 and HISS are single points at those structures, at 510 eV. DD-PBE0 has 1/ε∞ = 0.25 of exact exchange, by the film's calculated ε∞, and HISS is a double range-separated hybrid. An even number of electrons was relaxed without spin, and then tested for a lower magnetic state in r²SCAN, but in the hybrids only at saddles with a narrow gap. \"HSE06, relaxed\" is no single point, but has each structure converged again in HSE06. At each charge DFT relaxed starting structures about the site, and for a full shell that stayed there a learned potential proposed more. The lowest form at the site was taken, which needn't be the lowest in the cell. Where hops were searched, it then settled, step by step, into any lower minimum that it reaches with its electrons kept, either over less than 0.2 eV or, if that minimum is no hop away, by a way no higher than its lowest hop. Values are for the settled form unless they say otherwise. H was searched throughout one sphere, of radius 3.5 Å about an O, so its forms lie at different places. At +1 it's a hydroxyl. At −1 it was searched as H⁻ on metal, and separately as a hydroxyl beside two electrons that metals trap within 4.2 Å of the H, and a level takes the lower of those in each method unless it says otherwise. That second search mostly began by drawing two metals together as the O between them made way. It had no learned potential, hops or settling, so how fast its form arises is unknown, and charge 0 wasn't started from it. A formation energy has the Fermi level at the conduction edge, counts O from ½O₂ and H from ½H₂ at rest, and has Kumagai and Oba's correction for a charge's images. A level (q/q′) is the Fermi level at which those charges tie. Levels are counted from the same method's conduction edge in the perfect cell, with its atoms at rest, so a negative one is in the gap and a positive one in the band. That edge is at Γ, from a 2×2×2 mesh. Electrons that spread over more than a quarter of the atoms are the band's, and give no value. Atoms' shares and charges, lengths and harmonic wavenumbers are r²SCAN's. A free energy adds the ideal gas and three modes for each atom that comes or goes, and no other change in the film's vibrations or edges. To see whether the glass itself had relaxed, each full shell's form was undone, with any missing O put back in the best of up to 25 holes. A form one hop away wasn't, and may include such a gain. It's the end of one of the lowest few hops, and others may end lower. In, Ga and Zn count as bonded to O within 2.65, 2.35 and 2.5 Å, and to H within 2.45, 2.2 and 2.25. A bond to O is broken or made if it passes that by 0.15 Å on both sides. Coordinates are in Å from the O, the vacant site, the H or the middle of two H.", "film's_making": "The film is modelled by 7 cubic, periodic and stoichiometric cells of 177 atoms, with no surface and no hydrogen of their own. A learned potential cooled each from a melt, at 30 K/ps from 1,900 to 700 K, at no pressure. Most compositions were cooled more slowly, but those like this one then tend to crystallise. 1 more of this film's cells was dropped for beginning to crystallise. r²SCAN relaxed the cells to zero pressure, though a cube keeps a shear stress of about 1 GPa, and aged them: it put a vacancy (neutral, and +2) or a proton at each O, or a hydride beside each metal atom, relaxed, undid that and relaxed again, and kept any form that was over 0.04 eV lower with no O–O or metal–metal bond. A wider search can still find lower ones. A sputtered or ALD film isn't made so, and its structure may differ.", "known_errors": "At 34 sites r²SCAN's search was repeated with twice the effort and another seed. Of their 60 forms, 49 kept their energy within 0.05 eV. Seven came out lower, by up to 0.4 eV (about 30% of r²SCAN's gap), and four higher, by up to 0.75. Forms in five compositions were relaxed again in cells eight times as large, in r²SCAN at the lower cutoff and with no new search. Some bare vacancies then gave their electrons to the band, and fell by 0.4 to 1.5 eV (30% of r²SCAN's gap or more), so the small cell can hold forms that a film wouldn't. They were all three neutral ones whose filled level lay within 0.3 eV of the conduction edge, three of 13 from there to 0.7, and seven of nine at +1 within 0.6, but none of 13 deeper forms. With electrons kept at the defect, 39 levels moved by 0.05 eV (root mean square; 4% of that gap), and 81 formation energies by 0.06, but 20 others, in which more than five atoms move over 0.5 Å, by 0.18 (15%). At the same structures, 16 r²SCAN levels differed in VASP by 0.04 eV, and 40 formation energies by 0.07 (root mean squares; 3 and 5% of the gap). From each method's conduction edge, 29 levels lay on average 0.57 eV higher in r²SCAN than in the RPA with G₀W₀'s edge, and 0.40 higher in HSE06 (19 and 14% of G₀W₀'s gap). DD-PBE0's and HISS's differed from the RPA's by 2 and 5% of it (root mean squares), though their gaps are 17% wider. Those tests were made before the hydroxyl was searched at −1. With about twice the starts its energy stayed within 0.05 eV at 17 of 24 sites, fell at six, by up to 0.3 eV (about 25% of r²SCAN's gap), and rose at one, by 0.4. A site then also starts from the whole cell's other minima, which lowered about one in eight, by a median of 0.3 eV and up to 1.2. Others may be missed by as much. In cells eight times as large, 20 forms with two electrons trapped beside one H were relaxed again too. Five of the nine whose filled level lay over r²SCAN's conduction edge or within 0.3 eV of it gave them to the band, but none of 11 deeper ones. With their electrons kept, their levels moved by 0.05 eV (root mean square; 3% of r²SCAN's gap). With the hydroxyl, 13 r²SCAN levels differed in VASP by 0.02 eV (2% of the gap), and 11 lay on average 0.57 eV over the RPA's, HSE06's 0.36 over, DD-PBE0's 0.04 under and HISS's 0.06 over (19, 12, 1 and 2% of G₀W₀'s gap). The correction for images puts its whole charge at the H, which by a model of two point charges lowers its level by about 0.02 eV.", "lab_check": "We found no measured thermodynamic level or formation energy of this defect in an amorphous film, so those and their trends with composition are unchecked. r²SCAN and HSE06 make H a shallow donor in crystalline ZnO, In₂O₃ and β-Ga₂O₃, as H or muonium is observed to be, while DD-PBE0 and HISS put its (+1/−1) level 0.3 eV under β-Ga₂O₃'s conduction edge. In dense amorphous InGaZnO₄ each method makes the lowest H⁺ stabler than the lowest H⁻ up to the conduction edge, in all eight cells, and in HSE06 no neutral atom was stable at any of 58 sites, as measured carriers and muons imply. A hydroxyl beside two trapped electrons, which was searched after that check, is stabler than the cell's lowest H⁺ at the edge in one of them in DD-PBE0 and HISS, and in none in r²SCAN or HSE06. With no bar set, H⁻'s filled level there (at the 50 or so sites where it stood out from the valence band) was on average 27% shallower in HSE06 than a measured state that grows with H but may be OH's, and 3 to 6% deeper in HISS and DD-PBE0. Five of hydrogen's harmonic wavenumbers in crystalline ZnO and In₂O₃ were 5.3% from measured ones in r²SCAN (root mean square, with the stretches' anharmonicity taken out), which just misses our bar of 5%. HSE06's gap of amorphous InGaZnO₄ is 21% under measured ones, and DD-PBE0's and HISS's are 8 to 9% over.", "cell": {"atoms": "In60 Ga6 Zn6 O105", "side_Å": 13.43, "film's_density_g/cm³": 6.57}, "site": "cell 7, site 116, an O that was chosen at random, apart from its cell's others", "cell's_gap_eV": {"r²SCAN": 1.16, "HSE06": 2.12, "DD-PBE0": 2.81, "HISS": 3.02, "HSE06, relaxed": 2.11}, "calculated_static_permittivity_in_the_correction": 14.6, "charges": [{"charge": "+1", "starting_structures": "53, of which 10 went to another place or bonding", "hydrogen_is": "a hydroxyl", "hydrogen": [{"nearest_O_Å": 0.99, "next_O_Å": 1.79, "between_those_O_Å": 2.77, "nearest_O's_metals": "Zn at 2.00 Å (5 O), In at 2.24 Å (6 O), In at 2.32 Å (6 O)", "Bader_charge_e": 0.62}], "from_the_chosen_site_Å": 3.93, "film's_change": {"furthest_move": "O by 0.80 Å", "move_over_0.5_Å": "1 O and 1 In", "bonds_broken": "2 In–O", "bonds_made": "3 In–O"}, "atoms_within_3.5_Å_xyz": "H 0.00 0.00 0.00; O 0.65 -0.17 0.73; O -1.39 0.34 -1.08; Zn -0.23 -1.42 2.03; In 1.87 1.61 -1.38; In -2.91 -0.02 0.33; O 1.53 2.49 0.47; In -0.59 -0.63 -2.84; In 1.31 1.42 2.29; In 2.59 -1.28 0.85; O 1.36 0.11 -2.73; O -2.14 -1.19 2.02; O -0.44 -3.13 0.92; O 1.96 -2.51 -0.93; O 3.39 -0.11 -0.81", "H's_wavenumbers_cm⁻¹": [3203, 1013, 871], "formation_energy_eV": {"r²SCAN": -1.45}, "of_which_the_images'_correction_in_r²SCAN_eV": 0.06}, {"charge": "0", "searched_without": "any start from the hydroxyl beside trapped electrons, which with one electron may be a form too, and the lowest", "starting_structures": "2, of which 1 trapped their charge elsewhere in the film and 1 gave electrons to the conduction band", "no_form": "r²SCAN found none here, and the hybrids weren't tried."}, {"charge": "−1", "searched_as": "H⁻ on metal", "starting_structures": "45, of which 7 went to another place or bonding and 8 gave electrons to the conduction band", "hydrogen_is": "H on metal", "hydrogen": [{"nearest_O_Å": 2.678, "its_metals": "In at 1.76 Å (5 O)", "Bader_charge_e": -0.39}], "from_the_chosen_site_Å": 2.7, "film's_change": {"furthest_move": "In by 0.35 Å"}, "atoms_within_3.5_Å_xyz": "H 0.00 0.00 0.00; In -1.28 -0.78 -0.93; O 0.82 1.53 2.04; Zn 0.99 -2.55 0.28; O 1.49 -1.40 1.96; O -0.97 -2.65 0.42; In 2.75 -0.13 0.78; O 2.25 -1.59 -0.80; O -1.79 1.14 -1.97; O -0.38 -1.10 -2.81; O -2.82 -0.74 0.89; O -0.19 3.05 -0.35; O 2.92 1.07 -0.98; In 1.44 2.52 -1.54; Ga -1.87 -1.96 1.92; O -1.06 -0.90 3.18; In -0.77 2.79 1.95; Ga -2.04 2.67 -0.98", "H's_wavenumbers_cm⁻¹": [1643, 613, 534], "highest_filled_Kohn–Sham_level_with_over_8%_on_H,_where_near_or_over_the_valence_edge_eV": {"HSE06": -1.84, "DD-PBE0": -2.53, "HISS": -2.63}, "formation_energy_eV": {"r²SCAN": 0.96, "HSE06": 0.85, "DD-PBE0": 0.53, "HISS": 0.43}, "of_which_the_images'_correction_in_r²SCAN_eV": 0.1, "to_add_for_a_free_energy_eV": {"for its H, against 0.05 bar of H₂": {"100 °C": 0.28, "250 °C": 0.4}}}, {"charge": "−1", "searched_as": "a hydroxyl beside two trapped electrons", "starting_structures": "95, of which 50 gave electrons to the conduction band, 8 went to another place or bonding and 2 trapped their charge elsewhere in the film", "hydrogen_is": "a hydroxyl", "hydrogen": [{"nearest_O_Å": 0.972, "next_O_Å": 2.38, "between_those_O_Å": 2.77, "nearest_O's_metals": "In at 2.19 Å (6 O), In at 2.39 Å (6 O), In at 2.42 Å (6 O)", "Bader_charge_e": 0.52}], "trapped_electrons": {"of_the_highest_filled_level": "In with 4 O has 23% (and gains 0.82 e), In with 5 O has 8% (and gains 0.25 e)", "closest_of_those_metals": "In–In at 2.98 Å, against 3.52 in the perfect film"}, "from_the_chosen_site_Å": 2.96, "film's_change": {"furthest_move": "O by 2.58 Å", "move_over_0.5_Å": "5 O and 2 In", "bonds_broken": "7 In–O and 1 Ga–O", "bonds_made": "7 In–O"}, "H's_wavenumbers_cm⁻¹": [3556, 922, 637], "trapped_electrons'_Kohn–Sham_level_eV": {"r²SCAN": -0.23, "HSE06": -0.73, "DD-PBE0": -1.38, "HISS": -1.21, "HSE06, relaxed": -0.9}, "formation_energy_eV": {"r²SCAN": 0.06, "HSE06": -0.18, "DD-PBE0": -0.49, "HISS": -0.53, "HSE06, relaxed": -0.22}, "of_which_the_images'_correction_in_r²SCAN_eV": 0.09, "relaxed_at_+1,_in_r²SCAN_at_the_lower_cutoff": {"over_the_form_given_at_+1_eV": 0.17, "film's_furthest_atom_from_its_first_place_Å": 2.61}}], "level_(+1/−1)_from_the_conduction_edge_eV": {"r²SCAN": 0.76, "HSE06": 0.57, "DD-PBE0": 0.27, "HISS": 0.24}, "that_level_with_each_form_at_−1_eV": {"searched as H⁻ on metal": {"r²SCAN": 1.21, "HSE06": 1.09, "DD-PBE0": 0.78, "HISS": 0.73}, "searched as a hydroxyl beside two trapped electrons": {"r²SCAN": 0.76, "HSE06": 0.57, "DD-PBE0": 0.27, "HISS": 0.24}}, "stable_charge_at_the_conduction_edge,_before_any_hop": {"r²SCAN": "+1", "HSE06": "+1", "DD-PBE0": "+1", "HISS": "+1"}, "those_methods_agree_on_it": true, "notes": ["At charge +1, relaxing in HSE06 led to another structure, with a move of 0.5 Å, so that has no value.", "At charge +1, it settled outside the places or the bonding that were searched, and the values are for where it went.", "At charge +1, the film doesn't go back once the defect is undone, but in r²SCAN stays 0.08 eV over where it began.", "In the first form at −1, relaxing in HSE06 led to another structure, with a move of 0.6 Å, so that has no value.", "HSE06's relaxation of the perfect film moved an atom by 0.6 Å, so its formation energies may include a change of the film's own.", "In the second form at −1, in r²SCAN, the highest filled level lies over the conduction edge or within 0.3 eV of it, so in a larger cell the band may take its electrons.", "In the second form at −1, the film doesn't go back once the defect is undone, but in r²SCAN stays 0.60 eV over where it began."], "note_on_the_runs": "A run of rough relaxations has up to four, with the time of all and the steps of the longest.", "run_times": ["rough r²SCAN relaxations of a search, in our DFT code, 28 runs (177 to 178 atoms): 42 to 855 s each on 8 vCPUs (AMD EPYC, Intel Xeon).", "relaxations with a learned potential, and not DFT, 2 runs (178 atoms): 9 s each on one shared H100.", "rough r²SCAN relaxations of a search, in our DFT code, 30 runs (177 to 178 atoms): 85 to 1,320 s each on 4 vCPUs (AMD EPYC, Intel Xeon).", "r²SCAN relaxation and single point, in our DFT code, 5 runs (177 to 178 atoms): 220 to 911 s each on 8 vCPUs (AMD EPYC, Intel Xeon).", "single points in HSE06, DD-PBE0, HISS, with the search for lower states, in our DFT code, 3 runs (178 atoms): 44 to 53 s each on one H100.", "HSE06 relaxation and single point, in our DFT code, 3 runs (178 atoms): 27 to 28 s each on one H100.", "r²SCAN force constants by finite differences, in our DFT code, 3 runs (178 atoms): 681 to 848 s each on 8 vCPUs (Intel Xeon).", "the molecule H₂ in each method, in our DFT code (2 atoms): 65 s on one H200.", "rough r²SCAN relaxations of a search, in our DFT code (177 atoms): 9 s on one H200.", "r²SCAN relaxation and single point, in our DFT code (177 atoms): 16 s on one H200.", "single points in HSE06, DD-PBE0, HISS, with the search for lower states, in our DFT code (177 atoms): 48 s on one H200.", "HSE06 relaxation and single point, in our DFT code (177 atoms): 28 s on one H200.", "single points in r²SCAN, HSE06, DD-PBE0, HISS, with the search for lower states, in our DFT code (177 atoms): 148 s on one H200.", "single points in HSE06, with the search for lower states, in our DFT code (177 atoms): 44 s on one H200."]}